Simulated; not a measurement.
{"formula": "La3BiO6", "space_group": "R-3", "property": "electronic permittivity and Born charges", "method": {"name": "HSE06 perturbation theory, with the ions held, on the structure from r²SCAN", "program": "dft", "known_error": "In our tests of HSE06 on 19 crystals without moments, the electronic permittivity was typically 2% from the measured one, and at worst 35% too low."}, "notes": ["Those differ slightly, which adds to the error of any difference between the runs, and can by itself fail a check.", "The indices and the reflectance, at normal incidence, hold well below the gap and above the vibrations, and the polarisability is by Clausius and Mossotti's relation. A single permittivity is a mean over directions, and the single index and the reflectance follow from the mean electronic permittivity. The principal indices are listed lowest first, and the birefringence is their spread.", "Tensors have x along a and y in the plane of a and b, and a Born tensor is that of the atom at its site's listed position, with a row for each direction of the field. An element's sites are numbered in the structure's order.", "The structure's stability wasn't tested in HSE06.", "The values leave out spin–orbit coupling.", "The remaining notes are on the crystal's structure and ground state.", "With spin–orbit coupling a gap in r²SCAN is usually too narrow, so it needn't be nearer the real one than the gap without."], "caution": "Some of these results are doubtful; see the notes after them.", "structure": {"cell": {"a": 10.253, "c": 11.95}, "sites": [["La", "18f", 0.0389, 0.2656, 0.2087], ["Bi", "3a", 0, 0, 0], ["Bi", "3b", 0, 0, 0.5], ["O", "18f", 0.028, 0.1879, 0.8713], ["O", "18f", 0.0287, 0.2192, 0.4045]], "relaxed_in": "r²SCAN", "starting_structure": "a calculated one from the Alexandria database"}, "values": {"electronic_permittivity": 4.21, "refractive_index": 2.05, "principal_refractive_indices": [2.024, 2.067, 2.067], "birefringence": 0.044, "reflectance_below_the_gap": 0.119, "electronic_polarisability_Å3_per_formula_unit": 22.4, "electronic_permittivity_tensor": [[4.27, 0, 0], [0, 4.27, 0], [0, 0, 4.09]], "born_charges_e": [{"site": "La", "mean": 4.0, "tensor": [[4.22, 0.03, 0.16], [0.11, 3.95, -0.11], [-0.11, 0.1, 3.83]]}, {"site": "Bi1", "mean": 4.48, "tensor": [[3.86, 0, 0], [0, 3.86, 0], [0, 0, 5.71]]}, {"site": "Bi2", "mean": 4.48, "tensor": [[5.22, 0.14, 0], [-0.14, 5.22, 0], [0, 0, 3.01]]}, {"site": "O1", "mean": -2.76, "tensor": [[-2.75, 0.29, -0.39], [0.23, -3.34, 0.76], [-0.24, 0.64, -2.18]]}, {"site": "O2", "mean": -2.74, "tensor": [[-2.23, 0.16, -0.11], [0.18, -2.87, 0.58], [-0.03, 0.62, -3.11]]}]}, "ground_state": {"method": "r²SCAN", "program": "dft", "energy_above_hull_meV_per_atom": 56, "magnetic_order": "none"}, "notes_on_the_results": {"notes": ["The field's k-mesh was a little too coarse. So HSE06's response is corrected by two thirds of the change that r²SCAN shows from that mesh to a converged one, since HSE06's electronic permittivity changed by about that share in our tests. Uncorrected, the mean electronic permittivity is 4.18.", "The remaining notes are on the crystal's structure and ground state.", "Without spin–orbit coupling, a wide gap in r²SCAN of an oxide of Bi is typically within about 10% of the measured edge of absorption."]}, "run_times": {"this_property": ["HSE06 single point (20 atoms, 2×2×2 k-mesh): 9 s on 16 vCPUs (AMD EPYC).", "HSE06 DFPT permittivity and Born charges with their ground state (20 atoms, 2×2×2 k-mesh): 7.5 min on 16 vCPUs (AMD EPYC).", "r²SCAN DFPT permittivity and Born charges with their ground state (20 atoms, 2×2×2 k-mesh): 53 s on 16 vCPUs (AMD EPYC).", "r²SCAN DFPT permittivity and Born charges with their ground state (20 atoms, 32 k-points, further k-points of its own for the field's response): 37 s on 4 vCPUs (AMD EPYC 9R45).", "Together these used 2.3 vCPU-hours."]}}